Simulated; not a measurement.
{"formula": "Li7NbO6", "space_group": "R3", "property": "point defect", "of": {"defect": "Nb vacancy"}, "method": {"name": "r²SCAN supercell at one k-point, searched from several starting structures in PBEsol, corrected for its size, and set against HSE06's band edges", "program": "VASP 6.6.1, with our DFT code for the band edges and the permittivity, and pydefect 0.10.1 for the correction"}, "notes": ["Charges from +3 to −5 were calculated, in a supercell of 84 atoms whose images lie 9.7 Å apart. There, at one mean-value k-point, away from Γ, VASP relaxed 77 defect structures with PBEsol, and then, with r²SCAN, the best at each charge that the defect held. A relaxation stops, often at its first step in the second functional, once it is predicted to gain under 4 meV more in the first or 8 meV in the second, and that gain is counted. One that runs out of steps may have up to 50 meV left. The size correction (after Kumagai and Oba) uses a static permittivity of 12.5 to 15.8 by axis.", "The remaining notes are on the crystal's structure and ground state.", "In a wide-gap oxide of Ti, V, Nb, Ta, Mo or W, the gap in r²SCAN is typically 0 to 15% below the measured edge of absorption, by our tests."], "caution": "Some of these results are doubtful; see the notes after them.", "structure": {"cell": {"a": 5.516, "c": 14.576}, "sites": [["Li", "3a", 0, 0, 0], ["Li", "9b", 0.0065, 0.3886, 0.4619], ["Li", "9b", 0.0151, 0.7278, 0.5645], ["Nb", "3a", 0, 0, 0.3477], ["O", "9b", 0.0486, 0.6771, 0.095], ["O", "9b", 0.0549, 0.3531, 0.932]], "relaxed_in": "r²SCAN", "starting_structure": "a calculated one from the Materials Project"}, "values": {"stable_charges": null, "transition_levels": null}, "ground_state": {"method": "r²SCAN", "program": "our DFT code", "energy_above_hull_meV_per_atom": 39, "magnetic_order": "none"}, "notes_on_the_results": {"notes": ["The perfect crystal gains by a distortion that a defect or a carrier set off in another calculation, so it is probably unstable at 0 K, and these numbers are for the undistorted form.", "The band edges are HSE06's, by our DFT code, 5.4 eV apart. Aligned by the mean electrostatic potential, HSE06's valence-band top lies 0.77 eV below r²SCAN's, and its conduction-band bottom 0.41 eV above r²SCAN's, whose gap is 4.19 eV with the supercell's settings. Unless it is said below, a deep level stays put while those edges move, so its depth changes by that edge's shift.", "The defect's levels aren't settled, since at a charge of −3 a run didn't finish or didn't settle.", "The study goes on without counting those runs of the defect, so none of the numbers below is settled. As the Fermi level rises through the gap, the defect's charge goes from +3 to +2, then 0, then −1, then −2, then −4, then −5. (+3/+2) lies 0.09 eV above the valence-band top and 5.27 eV below the conduction-band bottom. (+2/0) lies 0.89 eV above the valence-band top and 4.47 eV below the conduction-band bottom. It takes more than one electron at once (negative U), and there the charge +1 lies 0.11 eV higher. (0/−1) lies 1.80 eV above the valence-band top and 3.56 eV below the conduction-band bottom. (−1/−2) lies 1.99 eV above the valence-band top and 3.37 eV below the conduction-band bottom. (−2/−4) isn't settled: it comes out 2.40 eV above the valence-band top and 2.96 eV below the conduction-band bottom, but would move towards the trapped hole's level by as much as that one is too deep, divided by its change of charge. The crossing (−2/−5) doesn't depend on that, and lies 2.94 eV above the valence-band top. (−4/−5) lies 4.01 eV above the valence-band top and 1.35 eV below the conduction-band bottom: its hole traps itself on a pair of O that were 2.73 Å apart. That comes from the closed shell's own orbital, counted from the band edge, which avoids the self-interaction that spreads such a carrier. This level moves with that edge, so HSE06's shift is no part of its depth.", "At a charge of −5, one Li atom nearby moves 2.7 Å, into the empty site, and then has 6 O at 2.00 to 2.28 Å and 6 Li at 2.13 to 2.22 Å, while one other Li atom moves 1.8 Å. At a charge of −2, with three unpaired electrons and 89% of the atoms' spin on six O, one Li atom nearby moves 2.6 Å, into the empty site, and then has 6 O at 1.98 to 2.06 Å and 6 Li at 2.27 to 2.34 Å, while one other Li atom moves 1.9 Å. At a charge of −1, one O atom nearby moves 1.7 Å, and then has 2 O at 1.46 Å. At a charge of 0, with one unpaired electron and 93% of the atoms' spin on four O, one O atom nearby moves 1.5 Å, and then has 1 O at 1.41 Å, while one other O atom moves 0.8 Å, and 4 atoms have between them formed 2 O–O bonds of 1.42 Å. At a charge of +2, with one unpaired electron and 81% of the atoms' spin on three O, one Li atom nearby moves 2.4 Å, and then has 3 O at 1.94 to 2.02 Å and 1 Li at 2.35 Å, while 2 other Li atoms move 1.4 to 2.0 Å, and 5 atoms have between them formed 3 O–O bonds of 1.40 to 1.49 Å. At a charge of −4 the defect has the trapped hole. It is shared by two O, which close from 2.73 to 2.41 Å and hold 43% and 41% of its orbital.", "Formation energy, not settled: 2.36 eV with the Fermi level in mid-gap (2.61 eV at the valence-band top and −9.71 eV at the conduction-band bottom), under the conditions of growth that favour the defect most, with a chemical potential, counted from the element at 0 K, of −9.48 eV for Nb, in equilibrium with O₂ gas at 1000 K and 1 bar, solid Li₂O from the Materials Project and solid Li₈Nb₂O₉ from the Materials Project. Under the conditions that favour it least, it costs 9.18 eV more. Where the energy is below zero, the defect would form until it had moved the Fermi level. These energies put the crystal 39 meV per atom above its competing phases of other formulas, so it is taken as level with them, which narrows the chemical potentials' range or fixes them.", "At a charge of −2 the defect can capture an electron from the conduction-band bottom, which frees 2.93 eV. Its luminescence isn't settled, since the run at a charge of −3 with the atoms held didn't finish. This capture is at the level (−2/−3), 2.43 eV above the valence-band top and 2.93 eV below the conduction-band bottom. That isn't among the levels above, since the state at a charge of −3 misses being stable by 0.03 eV where it comes nearest. In that state, with two unpaired electrons and 81% of the atoms' spin on five O, one Li atom nearby moves 2.6 Å, into the empty site, and then has 6 O at 2.03 to 2.16 Å and 6 Li at 2.19 to 2.38 Å, while one other Li atom moves 1.7 Å.", "At a charge of +3, +1, −1 and −3 at least one starting structure didn't settle, or rearranged the whole cell, and is left out. At a charge of −3 or above, the vacancy's holes can bond the anions around it in many ways. So further starting structures brought those anions together, or moved one towards the empty site. The most promising new structures, if any, were also relaxed in r²SCAN, and count where it finds them clearly lower. A still lower one isn't ruled out. The spin isn't settled, since with one unpaired electron the charge of −2 lies only about 0.11 eV higher than with three. That near the valence-band top, and at so high a charge, (+3/+2) may not lie in the gap at all, given the error of the correction for the cell's size. At a charge of −5 the correction for the cell's size is 5.6 eV. It takes the charge as a point, and hasn't been tested here at so high a charge, so what rests on that state is less sure than usual.", "Each charge's spin was chosen at a k-point that splits degenerate levels, and in PBEsol unless another came close there, so a higher one may be the true one. At a charge of −5 and −2 it has in effect become Li on Nb's site beside a vacancy of Li. No barrier to that change was calculated, so a plain vacancy may persist, with other levels. Only the nearest neighbours are listed, so longer bonds may be left out."], "on_the_method": {"known_error": "This sort of defect wasn't checked systematically, but donors' levels deeper than 0.1 eV were 0.4 eV from measured ones on average, and anion vacancies' 0.6 eV; formation energies were 0.5 eV off for Schottky and Frenkel pairs, nearly all in halides, and a like calculation of neutral oxygen vacancies was 0.8 eV off."}}, "run_times": {"this_property": ["Our DFT code, r²SCAN single point (14 atoms, 4×4×4 k-mesh): 5 s on 4 vCPUs (Intel Xeon Platinum 8124M).", "Our DFT code, HSE06 single point with band energies (14 atoms, 50 k-points, bands at 4 k-points): 50 s on 16 vCPUs (Intel Xeon).", "Our DFT code, r²SCAN single point with band energies (14 atoms, 196 k-points, bands at 4 k-points): 6 s on 4 vCPUs (AMD EPYC 9R45).", "Our DFT code, r²SCAN DFPT Γ-point phonons, permittivity and Born charges with their ground state (14 atoms, 4×4×4 k-mesh, further k-points of its own for the field's response): 20 s on 16 vCPUs (AMD EPYC).", "pydefect, finite-size charge corrections, 99 runs: 2 to 4 s each on 4 vCPUs, summing to 4.0 min.", "Its runs, timed or not, include those on the perfect crystal, and any on an element, but not those behind its hull of competing phases."]}}